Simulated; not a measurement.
{"series": "On chlorinated monoclinic HfO₂(-111), with 9.2 Cl per nm², one Hf atom takes one CH₃ after another", "what_changes": "their number", "about": "These values are gathered from the members' own records, and the series may have further members that aren't given here. A pair of members is compared in the methods that have both. The methods disagree on it if two put it in opposite orders, each by more than any stated margin, and it's otherwise too close to tell if one is within that margin. Signs are counted likewise. A percentage is null where the mean size is within the margin. Agreement between methods doesn't show that they're right.", "quantities": [{"quantity": "the energy to take up the last ligand from its acid, in eV", "methods_and_checks": ["A model of a step in thermal atomic layer etching. Materials and reagents are varied systematically, so this pair needn't be a known or workable etch. Each value is the energy of its equation's right side less the left, so a large positive one is a very unfavourable step. What isn't in square brackets is a gas. Each gas is the one written molecule, though some would condense or form dimers, as those of Al and Ga do strongly. Plane-wave PAW DFT, with no zero-point terms. Learned potentials proposed the structures, r²SCAN+rVV10 converged them, and any other method is a single point on those. RPBE has no dispersion term, so can put a state that dispersion binds, as it does a large adsorbed molecule, far too high. This sort missed our check against the temperatures at which chlorosilanes and TiCl₄ begin to etch fluoride powders, which tests only an order. Over 17 cases, the energy of an atom's whole removal from one flat face in r²SCAN+rVV10 put 28 of 38 like pairs (74%) in the measured order, where the mark was 75% and chance gives 50%. Those cases rest on seven slabs, and no other ligand or sort of surface was tested. With two or more ligands on the atom, one search alone can miss a far lower form. "], "members": [{"member": "1", "note": "[surface] + CH₄ → [Hf with 1 CH₃] + HCl. It starts from a rebuilt surface, 0.76 eV below the prepared one in r²SCAN+rVV10, in which the Hf atom has already come out onto the surface, 3.2 Å from its site, and has 5 Cl and 1 O as neighbours. Some O and Cl have also changed sites. Its own record lists a doubt.", "r²SCAN+rVV10": 2.01, "HSE06-D3(BJ)": 1.97, "rev-vdW-DF2": 1.96, "RPBE": 1.95, "ωB97M-V": 1.94}, {"member": "2", "note": "[Hf with 1 CH₃] + CH₄ → [Hf with 2 CH₃] + HCl. It starts from a rebuilt surface, 0.76 eV below the prepared one in r²SCAN+rVV10, in which the Hf atom has already come out onto the surface, 3.2 Å from its site, and has 5 Cl and 1 O as neighbours. Some O and Cl have also changed sites. With 2 CH₃, a form with a ligand on a neighbouring atom may lie lower. Its own record lists a doubt.", "r²SCAN+rVV10": 2.21, "HSE06-D3(BJ)": 2.18, "rev-vdW-DF2": 2.14, "RPBE": 2.12, "ωB97M-V": 2.14}, {"member": "3", "note": "[Hf with 2 CH₃] + CH₄ → [Hf with 3 CH₃] + HCl. It starts from a rebuilt surface, 0.76 eV below the prepared one in r²SCAN+rVV10, in which the Hf atom has already come out onto the surface, 3.2 Å from its site, and has 5 Cl and 1 O as neighbours. Some O and Cl have also changed sites. With 2 CH₃, a form with a ligand on a neighbouring atom may lie lower. With 3 CH₃, a form with a ligand on a neighbouring atom may lie lower. Its own record lists a doubt.", "r²SCAN+rVV10": 2.53, "HSE06-D3(BJ)": 2.48, "rev-vdW-DF2": 2.42, "RPBE": 2.38, "ωB97M-V": 2.51}, {"member": "4", "note": "[Hf with 3 CH₃] + CH₄ → [Hf with 4 CH₃] + HCl. It starts from a rebuilt surface, 0.76 eV below the prepared one in r²SCAN+rVV10, in which the Hf atom has already come out onto the surface, 3.2 Å from its site, and has 5 Cl and 1 O as neighbours. Some O and Cl have also changed sites. With 3 CH₃, a form with a ligand on a neighbouring atom may lie lower. With 4 CH₃, a form with a ligand on a neighbouring atom may lie lower. With 4 CH₃, a ligand is mainly bonded to a neighbouring Hf atom. Its own record lists a doubt.", "r²SCAN+rVV10": 2.53, "HSE06-D3(BJ)": 2.53, "rev-vdW-DF2": 2.44, "RPBE": 2.42, "ωB97M-V": 2.46}], "agreement": {"margin": 0.03, "all methods but RPBE": {"on_each_member's_sign": {"agree": 4, "disagree": 0}, "on_each_pair's_order": {"agree": 5, "disagree": 1}}, "all methods": {"on_each_member's_sign": {"agree": 4, "disagree": 0}, "on_each_pair's_order": {"agree": 5, "disagree": 1}}, "HSE06-D3(BJ) against r²SCAN+rVV10": {"on_each_member's_sign": {"agree": 4, "disagree": 0}, "on_each_pair's_order": {"agree": 5, "disagree": 0, "too_close_to_tell": 1}, "mean_difference": -0.03, "mean_absolute_difference_as_percent_of_the_mean_size": 1.3, "mean_absolute_difference_in_changes_between_members_as_percent_of_their_mean_size": 8.5}, "rev-vdW-DF2 against r²SCAN+rVV10": {"on_each_member's_sign": {"agree": 4, "disagree": 0}, "on_each_pair's_order": {"agree": 5, "disagree": 0, "too_close_to_tell": 1}, "mean_difference": -0.08, "mean_absolute_difference_as_percent_of_the_mean_size": 3.4, "mean_absolute_difference_in_changes_between_members_as_percent_of_their_mean_size": 10.6}, "ωB97M-V against r²SCAN+rVV10": {"on_each_member's_sign": {"agree": 4, "disagree": 0}, "on_each_pair's_order": {"agree": 5, "disagree": 0, "too_close_to_tell": 1}, "mean_difference": -0.0575, "mean_absolute_difference_as_percent_of_the_mean_size": 2.5, "mean_absolute_difference_in_changes_between_members_as_percent_of_their_mean_size": 8.0}, "RPBE against r²SCAN+rVV10": {"on_each_member's_sign": {"agree": 4, "disagree": 0}, "on_each_pair's_order": {"agree": 5, "disagree": 0, "too_close_to_tell": 1}, "mean_difference": -0.102, "mean_absolute_difference_as_percent_of_the_mean_size": 4.4, "mean_absolute_difference_in_changes_between_members_as_percent_of_their_mean_size": 15.4}}}, {"quantity": "the energy for the atom to leave with its ligands, in eV", "methods_and_checks": ["A model of a step in thermal atomic layer etching. Materials and reagents are varied systematically, so this pair needn't be a known or workable etch. Each value is the energy of its equation's right side less the left, so a large positive one is a very unfavourable step. What isn't in square brackets is a gas. Each gas is the one written molecule, though some would condense or form dimers, as those of Al and Ga do strongly. Plane-wave PAW DFT, with no zero-point terms. Learned potentials proposed the structures, r²SCAN+rVV10 converged them, and any other method is a single point on those. RPBE has no dispersion term, so can put a state that dispersion binds, as it does a large adsorbed molecule, far too high. This sort missed our check against the temperatures at which chlorosilanes and TiCl₄ begin to etch fluoride powders, which tests only an order. Over 17 cases, the energy of an atom's whole removal from one flat face in r²SCAN+rVV10 put 28 of 38 like pairs (74%) in the measured order, where the mark was 75% and chance gives 50%. Those cases rest on seven slabs, and no other ligand or sort of surface was tested. With two or more ligands on the atom, one search alone can miss a far lower form. "], "members": [{"member": "1", "note": "[Hf with 1 CH₃] → [vacancy] + HfCl₃(CH₃). It starts from a rebuilt surface, 0.76 eV below the prepared one in r²SCAN+rVV10, in which the Hf atom has already come out onto the surface, 3.2 Å from its site, and has 5 Cl and 1 O as neighbours. Some O and Cl have also changed sites. Around the vacancy, 1 of the surface's own O has changed site. That state's energy includes this, on which the methods can differ much. Its own record lists a doubt.", "r²SCAN+rVV10": 2.36, "HSE06-D3(BJ)": 2.59, "rev-vdW-DF2": 1.91, "RPBE": 0.08, "ωB97M-V": 2.6}, {"member": "2", "note": "[Hf with 2 CH₃] → [vacancy] + HfCl₂(CH₃)₂. It starts from a rebuilt surface, 0.76 eV below the prepared one in r²SCAN+rVV10, in which the Hf atom has already come out onto the surface, 3.2 Å from its site, and has 5 Cl and 1 O as neighbours. Some O and Cl have also changed sites. With 2 CH₃, a form with a ligand on a neighbouring atom may lie lower. Around the vacancy, 1 of the surface's own O has changed site. That state's energy includes this, on which the methods can differ much. Its own record lists a doubt.", "r²SCAN+rVV10": 2.37, "HSE06-D3(BJ)": 2.58, "rev-vdW-DF2": 1.92, "RPBE": 0.08, "ωB97M-V": 2.61}, {"member": "3", "note": "[Hf with 3 CH₃] → [vacancy] + HfCl(CH₃)₃. It starts from a rebuilt surface, 0.76 eV below the prepared one in r²SCAN+rVV10, in which the Hf atom has already come out onto the surface, 3.2 Å from its site, and has 5 Cl and 1 O as neighbours. Some O and Cl have also changed sites. With 3 CH₃, a form with a ligand on a neighbouring atom may lie lower. Around the vacancy, 1 of the surface's own O has changed site. That state's energy includes this, on which the methods can differ much. Its own record lists a doubt.", "r²SCAN+rVV10": 2.18, "HSE06-D3(BJ)": 2.37, "rev-vdW-DF2": 1.76, "RPBE": -0.08, "ωB97M-V": 2.38}, {"member": "4", "note": "[Hf with 4 CH₃] → [vacancy] + Hf(CH₃)₄. It starts from a rebuilt surface, 0.76 eV below the prepared one in r²SCAN+rVV10, in which the Hf atom has already come out onto the surface, 3.2 Å from its site, and has 5 Cl and 1 O as neighbours. Some O and Cl have also changed sites. With 4 CH₃, a form with a ligand on a neighbouring atom may lie lower. With 4 CH₃, a ligand is mainly bonded to a neighbouring Hf atom. Around the vacancy, 1 of the surface's own O has changed site. That state's energy includes this, on which the methods can differ much. Its own record lists a doubt.", "r²SCAN+rVV10": 2.08, "HSE06-D3(BJ)": 2.21, "rev-vdW-DF2": 1.67, "ωB97M-V": 2.29}]}, {"quantity": "the energy of the whole removal from this site, in eV", "methods_and_checks": ["A model of a step in thermal atomic layer etching. Materials and reagents are varied systematically, so this pair needn't be a known or workable etch. Each value is the energy of its equation's right side less the left, so a large positive one is a very unfavourable step. What isn't in square brackets is a gas. Each gas is the one written molecule, though some would condense or form dimers, as those of Al and Ga do strongly. Plane-wave PAW DFT, with no zero-point terms. Learned potentials proposed the structures, r²SCAN+rVV10 converged them, and any other method is a single point on those. RPBE has no dispersion term, so can put a state that dispersion binds, as it does a large adsorbed molecule, far too high. This sort missed our check against the temperatures at which chlorosilanes and TiCl₄ begin to etch fluoride powders, which tests only an order. Over 17 cases, the energy of an atom's whole removal from one flat face in r²SCAN+rVV10 put 28 of 38 like pairs (74%) in the measured order, where the mark was 75% and chance gives 50%. Those cases rest on seven slabs, and no other ligand or sort of surface was tested. With two or more ligands on the atom, one search alone can miss a far lower form. "], "members": [{"member": "1", "note": "[surface] + CH₄ → [vacancy] + HfCl₃(CH₃) + HCl. It starts from a rebuilt surface, 0.76 eV below the prepared one in r²SCAN+rVV10, in which the Hf atom has already come out onto the surface, 3.2 Å from its site, and has 5 Cl and 1 O as neighbours. Some O and Cl have also changed sites. Around the vacancy, 1 of the surface's own O has changed site. That state's energy includes this, on which the methods can differ much. Its own record lists a doubt.", "r²SCAN+rVV10": 4.37, "HSE06-D3(BJ)": 4.56, "rev-vdW-DF2": 3.88, "RPBE": 2.03, "ωB97M-V": 4.54}, {"member": "2", "note": "[surface] + 2 CH₄ → [vacancy] + HfCl₂(CH₃)₂ + 2 HCl. It starts from a rebuilt surface, 0.76 eV below the prepared one in r²SCAN+rVV10, in which the Hf atom has already come out onto the surface, 3.2 Å from its site, and has 5 Cl and 1 O as neighbours. Some O and Cl have also changed sites. Around the vacancy, 1 of the surface's own O has changed site. That state's energy includes this, on which the methods can differ much. Its own record lists a doubt.", "r²SCAN+rVV10": 6.59, "HSE06-D3(BJ)": 6.73, "rev-vdW-DF2": 6.02, "RPBE": 4.15, "ωB97M-V": 6.69}, {"member": "3", "note": "[surface] + 3 CH₄ → [vacancy] + HfCl(CH₃)₃ + 3 HCl. It starts from a rebuilt surface, 0.76 eV below the prepared one in r²SCAN+rVV10, in which the Hf atom has already come out onto the surface, 3.2 Å from its site, and has 5 Cl and 1 O as neighbours. Some O and Cl have also changed sites. Around the vacancy, 1 of the surface's own O has changed site. That state's energy includes this, on which the methods can differ much. Its own record lists a doubt.", "r²SCAN+rVV10": 8.93, "HSE06-D3(BJ)": 9.0, "rev-vdW-DF2": 8.28, "RPBE": 6.37, "ωB97M-V": 8.96}, {"member": "4", "note": "[surface] + 4 CH₄ → [vacancy] + Hf(CH₃)₄ + 4 HCl. It starts from a rebuilt surface, 0.76 eV below the prepared one in r²SCAN+rVV10, in which the Hf atom has already come out onto the surface, 3.2 Å from its site, and has 5 Cl and 1 O as neighbours. Some O and Cl have also changed sites. Around the vacancy, 1 of the surface's own O has changed site. That state's energy includes this, on which the methods can differ much. Its own record lists a doubt.", "r²SCAN+rVV10": 11.37, "HSE06-D3(BJ)": 11.38, "rev-vdW-DF2": 10.63, "RPBE": 8.68, "ωB97M-V": 11.34}], "agreement": {"margin": 0.03, "all methods but RPBE": {"on_each_member's_sign": {"agree": 4, "disagree": 0}, "on_each_pair's_order": {"agree": 6, "disagree": 0}}, "all methods": {"on_each_member's_sign": {"agree": 4, "disagree": 0}, "on_each_pair's_order": {"agree": 6, "disagree": 0}}, "HSE06-D3(BJ) against r²SCAN+rVV10": {"on_each_member's_sign": {"agree": 4, "disagree": 0}, "on_each_pair's_order": {"agree": 6, "disagree": 0}, "mean_difference": 0.103, "mean_absolute_difference_as_percent_of_the_mean_size": 1.3, "mean_absolute_difference_in_changes_between_members_as_percent_of_their_mean_size": 2.6}, "rev-vdW-DF2 against r²SCAN+rVV10": {"on_each_member's_sign": {"agree": 4, "disagree": 0}, "on_each_pair's_order": {"agree": 6, "disagree": 0}, "mean_difference": -0.612, "mean_absolute_difference_as_percent_of_the_mean_size": 7.8, "mean_absolute_difference_in_changes_between_members_as_percent_of_their_mean_size": 3.6}, "ωB97M-V against r²SCAN+rVV10": {"on_each_member's_sign": {"agree": 4, "disagree": 0}, "on_each_pair's_order": {"agree": 6, "disagree": 0}, "mean_difference": 0.0675, "mean_absolute_difference_as_percent_of_the_mean_size": 1.1, "mean_absolute_difference_in_changes_between_members_as_percent_of_their_mean_size": 2.9}, "RPBE against r²SCAN+rVV10": {"on_each_member's_sign": {"agree": 4, "disagree": 0}, "on_each_pair's_order": {"agree": 6, "disagree": 0}, "mean_difference": -2.51, "mean_absolute_difference_as_percent_of_the_mean_size": 32.1, "mean_absolute_difference_in_changes_between_members_as_percent_of_their_mean_size": 5.0}}}]}